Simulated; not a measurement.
{"formula": "Zr2O", "space_group": "P312", "property": "band gap", "method": {"name": "HSE06, without phonons or spin–orbit coupling", "program": "dft", "known_error": "In our tests HSE06 closed several narrow gaps, of up to 0.3 eV, and an optical one of 0.75 eV. A zero can also be false where the real crystal has a lower symmetry."}, "notes": ["The calculation keeps the crystal's symmetry, so it could miss a gap that needs orbitals or charges to order, or atoms to pair."], "values": {"band_gap_eV": 0.0}, "structure": {"cell": {"a": 5.654, "c": 10.418}, "sites": [["Zr", "6l", 0.0098, 0.3342, 0.8712], ["Zr", "6l", 0.3337, 0.0001, 0.3741], ["O", "1a", 0, 0, 0], ["O", "1b", 0, 0, 0.5], ["O", "1c", "1/3", "2/3", 0], ["O", "1f", "2/3", "1/3", 0.5], ["O", "2h", "1/3", "2/3", 0.2575]], "relaxed_in": "r²SCAN", "starting_structure": "a calculated one from the Materials Project"}, "ground_state": {"method": "r²SCAN", "program": "dft", "energy_above_hull_meV_per_atom": 28, "band_gap_eV": 0.0, "magnetic_order": "none"}, "notes_on_the_results": {"notes": ["The remaining notes are on the crystal's structure and ground state.", "The crystal lies 28 meV per atom above another structure of this formula, one from OQMD in space group P-31m."]}, "run_times": {"this_property": ["HSE06 single point with band energies (18 atoms, 75 k-points, bands at 11 k-points): 4.8 min on 16 vCPUs (AMD EPYC)."]}}